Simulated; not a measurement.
{"material": "amorphous SiO₂/largely crystalline HfO₂ with an oxide layer of 75% Mo and 25% Dy", "family": "dipole layers between amorphous silica and largely crystalline hafnia", "design": {"dopant": "Mo", "codopant": "Dy", "share": 25}, "added_cations_1e14_per_cm2": {"Dy": 1.81, "Mo": 5.44}, "method": "Learned potentials made this structure. NEP89 quenched the two films, and PET-MAD relaxed them, and then, with every mass set to 25 u, melted the middle of the stack at 5000 K, held it at 3200 K for 4.5 ps, cooled it to 1400 K in 9 ps and then to 100 K, and relaxed it. r²SCAN in our DFT code at 500 eV (PAW, Γ point, dipole correction) then relaxed it for up to 12 steps, towards 0.12 eV/Å. Atoms tagged 0 stayed where the potentials put them, and those tagged 2 moved as one body. The undoped stacks' and crystalline oxides' values were calculated beforehand in our DFT code, with the same PAW files. A threshold shift is the vacuum step of a blank, which is the same stack with a layer of HfO₂, less this stack's. The learned potential is poor for open 4f shells, so it melted Y in place of Dy, and only the DFT relaxation tells the two apart. There Dy is trivalent, with its 4f electrons held in the core, so their levels are left out of the gap.", "check_against_measurements": "This method missed its check: for six elements, differences between mean shifts were 0.32 V off, where 0.25 was allowed and predicting no change gives 0.44. That supports a large change's direction, and not its size. The other quantities are unchecked. Measured with Dy alone, in other stacks: about −0.25 V from a 1 nm cap, of which an unknown share reached the interface (Van Elshocht et al., Journal of Vacuum Science and Technology B 27, 209, 2009). No measured shift was compared for Mo.", "limits": "There is no silicon channel, gate metal or fixed charge, and the layer was put at the interface by hand. The potentials have no explicit long-range electrostatics. PET-MAD's energies favour large dipoles more than r²SCAN's do, so it probably exaggerates differences between layers. The slab's free faces can set its gap. The melt's height is fixed by an assumed volume for each oxide, which the added thickness mostly repeats.", "note": "This is one small glass. Its step scatters from glass to glass by 0.6 to 1.2 V, depending on the layer, so only the mean of many is a prediction. A state's shares are as our DFT code divides it among the atoms, and another division would give other shares.", "caution": "Some of these results are doubtful; see the notes after them.", "zero_of_the_shifts": "The blank only adds HfO₂ to HfO₂, which should shift nothing, yet its vacuum step lies 0.26 ± 0.05 V from that of the stack with no layer, for an unknown cause. So the zero of these shifts is unsure by about that much, and those from the blank were mostly more negative than the measured ones. This layer's mean shift is negative from the blank and positive from the stack with no layer, so the calculation doesn't show which way it moves a threshold.", "threshold_shift_of_all_cells_V": {"mean": -0.153, "standard_error": 0.077, "cells": 123, "mean_from_the_stack_with_no_layer": 0.105}, "r2SCAN": {"vacuum_step_hafnia_less_silica_eV": -1.972, "slab_gap_eV": 2.464, "highest_filled_state_shares": {"O": 0.95, "Si": 0.04, "Hf": 0.0, "Mo": 0.01, "Dy": 0.0}, "lowest_empty_state_shares": {"O": 0.37, "Si": 0.0, "Hf": 0.03, "Mo": 0.58, "Dy": 0.01}, "threshold_shift_V": 0.345, "largest_force_left_eV_per_angstrom": 0.088, "dopants": {"Dy": {"effective_coordination_number": 5.9, "oxygen_bond_angstrom": 2.316, "share_of_its_oxygens_on_Si": 0.0, "share_of_its_oxygens_on_Hf": 0.58}, "Mo": {"effective_coordination_number": 4.24, "oxygen_bond_angstrom": 1.806, "share_of_its_oxygens_on_Si": 0.15, "share_of_its_oxygens_on_Hf": 0.52}}, "Si_O_Si_bridges": 46, "oxygens_on_one_Si": 5, "O_O_bonds": 0}, "structure_from_the_learned_potentials": {"cell_angstrom": [10.5, 10.5, 31.0], "elements": "O O O Si O Si Si Si O O O O O O Si O Si Si O O O O O O Si O Si O O Si Si Si O Si O O O Si Si O O O O O O O O Si O O O Si O Si O O O O O O Si O Si O Si O Si O Si O Si O O O O O O O Hf O O O O O O Hf Hf Hf O Hf O Hf O O Hf O O O O O O O O O O Hf O O Hf O O O O Hf O Hf Hf O O O O Hf O Hf O O Hf O O O Hf Hf O O Hf Hf Hf Hf O Hf Hf O O Hf O O O Mo O Mo O Mo Mo O O O O O O O O O Dy O Dy O O O O Mo O Mo O", "tags": "10100011111111100111100011000101010111110011101110101110000000100111000011211211212212221111122212121121122211221111222221211221111121222221222111111111111111111111111111111", "positions_angstrom": [[1.317, 0.145, 14.507], [4.009, 0.845, 6.067], [0.147, 3.333, 15.206], [4.506, 9.771, 6.182], [3.148, 3.468, 6.534], [2.521, 4.906, 7.13], [3.034, 5.105, 10.121], [8.98, 2.978, 9.585], [7.569, 8.343, 12.1], [9.583, 6.307, 11.638], [8.956, 2.056, 12.794], [0.751, 0.696, 11.993], [1.542, 5.497, 10.623], [10.3, 9.061, 13.165], [5.307, 1.4, 12.266], [4.399, 2.02, 8.427], [7.486, 9.611, 6.373], [4.741, 2.994, 9.709], [3.808, 1.062, 12.753], [5.338, 1.891, 10.713], [8.656, 0.157, 11.143], [7.993, 0.663, 6.232], [10.472, 0.589, 6.616], [8.596, 8.468, 5.959], [7.239, 9.818, 11.428], [7.096, 6.134, 10.778], [9.773, 7.464, 6.514], [3.448, 8.718, 5.47], [9.188, 4.302, 8.644], [2.14, 0.72, 12.994], [3.411, 1.947, 7.129], [8.28, 7.19, 11.169], [0.634, 7.739, 5.625], [1.275, 3.624, 14.073], [2.069, 1.305, 7.787], [2.393, 9.551, 12.612], [1.397, 7.066, 12.744], [9.805, 1.268, 11.612], [0.638, 5.858, 11.962], [7.829, 3.245, 10.737], [2.666, 6.396, 6.422], [0.243, 10.16, 9.012], [8.787, 8.201, 9.997], [3.369, 3.546, 10.43], [0.613, 4.575, 12.933], [9.349, 5.873, 6.442], [6.204, 9.702, 10.153], [1.138, 8.607, 12.256], [0.774, 8.383, 10.673], [8.902, 1.745, 8.51], [5.664, 4.385, 9.436], [9.834, 4.478, 7.155], [4.224, 6.043, 10.749], [7.728, 3.06, 12.375], [10.185, 2.42, 10.509], [1.863, 9.152, 7.31], [10.144, 7.732, 8.091], [6.03, 9.548, 5.6], [9.42, 3.087, 6.35], [0.948, 4.583, 7.304], [9.185, 1.55, 6.91], [3.348, 5.159, 8.488], [5.68, 5.996, 9.969], [7.209, 9.273, 7.936], [2.166, 7.961, 6.196], [6.305, 0.122, 12.486], [10.245, 8.653, 9.44], [8.027, 4.45, 13.22], [1.078, 0.036, 7.672], [4.611, 9.432, 7.779], [5.838, 8.989, 8.734], [5.655, 7.423, 9.122], [3.006, 0.754, 21.778], [5.959, 7.716, 21.892], [1.697, 4.328, 25.477], [9.186, 5.943, 20.321], [0.491, 7.805, 21.866], [4.136, 0.819, 25.527], [3.808, 8.114, 16.636], [6.121, 6.034, 19.903], [1.732, 2.582, 23.521], [8.031, 3.337, 16.037], [1.696, 0.828, 25.474], [6.949, 7.823, 25.478], [8.165, 0.7, 21.089], [5.574, 4.322, 24.004], [0.325, 4.325, 24.002], [8.242, 6.071, 25.102], [3.442, 2.917, 20.486], [7.181, 2.356, 21.42], [2.952, 6.273, 16.582], [4.692, 7.626, 20.235], [0.145, 9.332, 19.897], [4.139, 4.321, 25.528], [5.573, 0.82, 24.005], [9.386, 0.824, 25.53], [8.26, 8.109, 20.803], [1.734, 9.573, 23.52], [5.956, 2.458, 19.767], [9.389, 4.323, 25.527], [1.246, 1.216, 17.296], [2.362, 3.56, 17.386], [9.705, 2.576, 23.712], [1.897, 2.311, 13.46], [5.43, 9.625, 20.161], [8.24, 9.571, 25.103], [9.71, 9.576, 23.714], [4.457, 2.571, 23.714], [1.655, 9.711, 21.36], [4.662, 3.16, 15.787], [6.984, 6.074, 23.518], [9.708, 6.074, 23.708], [4.196, 1.208, 18.186], [9.942, 2.49, 16.84], [2.992, 8.1, 21.236], [1.677, 2.443, 21.409], [8.239, 2.573, 25.105], [4.458, 9.57, 23.712], [6.985, 9.568, 23.521], [6.948, 4.325, 25.474], [1.698, 7.822, 25.471], [7.011, 9.642, 21.416], [1.734, 6.07, 23.515], [1.777, 6.269, 21.354], [0.918, 4.413, 21.759], [4.459, 6.071, 23.712], [0.322, 0.827, 24.004], [5.725, 0.888, 21.929], [4.875, 4.362, 17.972], [5.87, 4.313, 21.836], [9.674, 3.938, 19.585], [4.344, 0.957, 20.285], [9.39, 7.821, 25.524], [9.433, 7.611, 18.096], [0.325, 7.822, 23.999], [5.577, 7.82, 24.005], [2.989, 6.07, 25.1], [2.988, 2.572, 25.103], [4.138, 7.82, 25.528], [7.401, 5.94, 21.39], [2.99, 9.57, 25.102], [6.982, 2.571, 23.522], [6.945, 0.822, 25.474], [4.829, 4.323, 19.994], [9.59, 0.665, 15.949], [4.649, 7.873, 18.291], [6.623, 5.64, 15.404], [6.934, 9.568, 15.976], [2.625, 10.43, 19.572], [10.284, 9.774, 14.913], [3.58, 10.212, 16.207], [9.841, 7.751, 19.766], [8.072, 4.858, 15.029], [0.922, 6.642, 19.484], [5.536, 8.46, 15.598], [8.321, 3.958, 21.197], [10.312, 4.476, 17.743], [9.382, 5.937, 15.482], [6.253, 2.617, 12.912], [0.339, 8.433, 15.849], [7.387, 9.272, 17.578], [3.526, 5.781, 20.453], [6.153, 2.477, 17.391], [6.452, 0.774, 15.994], [0.574, 6.386, 17.049], [2.137, 8.884, 17.637], [0.494, 0.82, 21.929], [8.573, 2.671, 18.442], [8.328, 9.234, 14.864], [2.63, 0.186, 17.653], [0.551, 2.616, 19.81], [3.511, 4.332, 16.433], [2.476, 4.452, 14.84]]}, "structure_after_r2SCAN": {"cell_angstrom": [10.5, 10.5, 31.0], "elements": "O O O Si O Si Si Si O O O O O O Si O Si Si O O O O O O Si O Si O O Si Si Si O Si O O O Si Si O O O O O O O O Si O O O Si O Si O O O O O O Si O Si O Si O Si O Si O Si O O O O O O O Hf O O O O O O Hf Hf Hf O Hf O Hf O O Hf O O O O O O O O O O Hf O O Hf O O O O Hf O Hf Hf O O O O Hf O Hf O O Hf O O O Hf Hf O O Hf Hf Hf Hf O Hf Hf O O Hf O O O Mo O Mo O Mo Mo O O O O O O O O O Dy O Dy O O O O Mo O Mo O", "tags": "10100011111111100111100011000101010111110011101110101110000000100111000011211211212212221111122212121121122211221111222221211221111121222221222111111111111111111111111111111", "positions_angstrom": [[1.54, 0.247, 14.368], [4.009, 0.845, 6.067], [0.475, 3.298, 15.178], [4.506, 9.771, 6.182], [3.148, 3.468, 6.534], [2.521, 4.906, 7.13], [3.069, 5.101, 10.118], [9.012, 2.978, 9.577], [7.615, 8.357, 12.102], [9.629, 6.344, 11.652], [9.068, 2.017, 12.765], [0.824, 0.64, 11.86], [1.575, 5.498, 10.604], [10.478, 9.11, 13.13], [5.415, 1.428, 12.241], [4.399, 2.02, 8.427], [7.486, 9.611, 6.373], [4.779, 3.001, 9.692], [3.925, 1.092, 12.738], [5.425, 1.921, 10.69], [8.708, 0.15, 11.087], [7.993, 0.663, 6.232], [10.472, 0.589, 6.616], [8.596, 8.468, 5.959], [7.293, 9.82, 11.398], [7.123, 6.146, 10.781], [9.773, 7.464, 6.514], [3.448, 8.718, 5.47], [9.188, 4.302, 8.644], [2.253, 0.744, 12.833], [3.411, 1.947, 7.129], [8.311, 7.2, 11.173], [0.634, 7.739, 5.625], [1.442, 3.629, 13.923], [2.069, 1.305, 7.787], [2.533, 9.584, 12.419], [1.504, 7.108, 12.684], [9.877, 1.243, 11.541], [0.695, 5.91, 11.937], [7.895, 3.255, 10.752], [2.666, 6.396, 6.422], [0.243, 10.16, 9.012], [8.802, 8.206, 9.995], [3.414, 3.545, 10.429], [0.666, 4.653, 12.94], [9.349, 5.873, 6.442], [6.223, 9.699, 10.153], [1.253, 8.644, 12.165], [0.822, 8.349, 10.613], [8.902, 1.745, 8.51], [5.695, 4.398, 9.412], [9.834, 4.478, 7.155], [4.259, 6.03, 10.759], [7.845, 3.044, 12.384], [10.243, 2.426, 10.465], [1.863, 9.152, 7.31], [10.144, 7.732, 8.091], [6.03, 9.548, 5.6], [9.42, 3.087, 6.35], [0.948, 4.583, 7.304], [9.185, 1.55, 6.91], [3.348, 5.159, 8.488], [5.708, 6.001, 9.969], [7.209, 9.273, 7.936], [2.166, 7.961, 6.196], [6.4, 0.146, 12.47], [10.256, 8.653, 9.427], [8.195, 4.419, 13.232], [1.078, 0.036, 7.672], [4.611, 9.432, 7.779], [5.838, 8.989, 8.734], [5.655, 7.423, 9.122], [3.367, 0.815, 21.51], [6.305, 7.775, 21.628], [2.06, 4.393, 25.204], [9.541, 6.055, 20.156], [0.843, 7.89, 21.605], [4.498, 0.884, 25.254], [4.147, 8.06, 16.388], [6.472, 6.088, 19.646], [2.095, 2.646, 23.247], [8.412, 3.373, 16.039], [2.058, 0.893, 25.2], [7.311, 7.887, 25.205], [8.52, 0.761, 20.827], [5.936, 4.387, 23.731], [0.688, 4.39, 23.728], [8.604, 6.136, 24.828], [3.808, 2.966, 20.225], [7.561, 2.44, 21.104], [3.253, 6.239, 16.342], [5.046, 7.676, 19.967], [0.515, 9.418, 19.617], [4.501, 4.386, 25.255], [5.936, 0.885, 23.732], [9.749, 0.889, 25.256], [8.613, 8.225, 20.584], [2.097, 9.638, 23.246], [6.304, 2.532, 19.485], [9.752, 4.388, 25.254], [1.607, 1.134, 17.119], [2.667, 3.477, 17.074], [10.068, 2.641, 23.438], [1.944, 2.371, 13.128], [5.776, 9.676, 19.898], [8.602, 9.636, 24.83], [10.072, 9.641, 23.441], [4.819, 2.636, 23.441], [2.015, 9.764, 21.083], [5.031, 3.221, 15.53], [7.346, 6.138, 23.245], [10.07, 6.138, 23.435], [4.547, 1.229, 17.921], [10.402, 2.523, 16.901], [3.345, 8.138, 20.998], [2.047, 2.484, 21.118], [8.601, 2.638, 24.831], [4.821, 9.635, 23.438], [7.347, 9.632, 23.247], [7.311, 4.39, 25.201], [2.06, 7.886, 25.198], [7.35, 9.728, 21.153], [2.097, 6.134, 23.242], [2.13, 6.355, 21.069], [1.207, 4.461, 21.417], [4.821, 6.136, 23.438], [0.685, 0.891, 23.731], [6.089, 0.978, 21.651], [5.138, 4.399, 17.726], [6.223, 4.375, 21.572], [10.15, 4.082, 19.517], [4.706, 1.01, 20.016], [9.752, 7.886, 25.251], [9.718, 7.661, 17.918], [0.688, 7.887, 23.726], [5.939, 7.885, 23.731], [3.352, 6.135, 24.827], [3.351, 2.637, 24.829], [4.501, 7.885, 25.255], [7.734, 5.997, 21.147], [3.352, 9.634, 24.829], [7.344, 2.636, 23.248], [7.308, 0.886, 25.201], [5.166, 4.386, 19.72], [9.854, 0.748, 15.942], [5.035, 7.849, 18.021], [7.032, 5.682, 15.47], [7.182, 9.633, 15.81], [3.036, 10.398, 19.332], [10.511, 9.887, 14.854], [3.897, 10.17, 15.933], [10.169, 7.854, 19.566], [8.438, 4.872, 15.009], [1.265, 6.719, 19.249], [5.861, 8.471, 15.361], [8.709, 4.056, 21.073], [10.688, 4.593, 17.646], [9.783, 5.953, 15.345], [6.363, 2.627, 12.906], [0.589, 8.56, 15.787], [7.628, 9.291, 17.407], [3.862, 5.838, 20.189], [6.485, 2.585, 17.147], [6.671, 0.827, 15.847], [0.91, 6.494, 16.882], [2.551, 8.822, 17.444], [0.858, 0.879, 21.652], [8.997, 2.792, 18.472], [8.585, 9.376, 14.708], [3.036, 0.161, 17.413], [1.006, 2.647, 19.466], [3.787, 4.311, 16.134], [2.761, 4.402, 14.571]]}, "notes_on_the_results": {"known_limit": "Where our DFT code holds a lanthanide's 4f shell in the core, it uses pslibrary's PAW files with an added f projector. That projector was set by agreement with VASP, so a repeat in VASP isn't wholly independent. "}, "run_times": ["melt and quench of 2 cells with the learned potential PET-MAD, 64 runs (173 atoms): 3,286 to 8,444 s each on 4 vCPUs (AMD EPYC, Intel Xeon).", "r²SCAN relaxation in our DFT code, 126 runs (173 atoms): 131 to 970 s each on 16 vCPUs (AMD EPYC, Intel Xeon).", "HSE06 single point in our DFT code, 4 runs (173 atoms): 811 to 1,374 s each on 16 vCPUs (AMD EPYC, Intel Xeon)."]}